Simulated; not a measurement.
{"title": "Later ligand exchange, on hydroxylated α-Al₂O₃(0001), with 15.3 bridging OH per nm²: first Ti(OiPr)₄ binds at O–H and loses OiPr as iPrOH; then the grafted group loses OiPr as iPrOH to another O–H; and in this step the grafted group loses OiPr as iPrOH to another O–H", "sort": "later ligand exchange", "process": "Steps of this sort occur in a precursor's half-cycle of atomic layer deposition. These molecules and this surface are one of many combinations that were calculated for comparison, and need not be a working process.", "equation": "O–H* + (O)₂Ti(OiPr)₂* → (O)₃Ti(OiPr)* + iPrOH", "notation": "A star marks what is bound to the surface. The atoms before a grafted atom count the surface's hydrogens that its ligands have taken, and it may be bonded to more. OiPr is isopropoxo.", "surface": "hydroxylated α-Al₂O₃(0001), with 15.3 bridging OH per nm², carrying the product of O–H* + Ti(OiPr)₄ → O–Ti(OiPr)₃* + iPrOH, and then of O–H* + O–Ti(OiPr)₃* → (O)₂Ti(OiPr)₂* + iPrOH. Its Ti atom is bonded to two O and one OH of the face's own", "molecules": ["Ti(OiPr)₄, tetraisopropoxotitanium (TTIP)", "iPrOH, isopropanol"], "series": [{"series": "on several surfaces: first Ti(OiPr)₄ binds at X–H and loses OiPr as iPrOH; then the grafted group loses OiPr as iPrOH to another X–H; and in this step the grafted group loses OiPr as iPrOH to another X–H", "what_changes": "the surface", "here": "hydroxylated α-Al₂O₃(0001), with 15.3 bridging OH per nm²"}, {"series": "on hydroxylated α-Al₂O₃(0001), with 15.3 bridging OH per nm²: first TiL₄ binds at O–H and loses L as HL; then the grafted group loses L as HL to another O–H; and in this step the grafted group loses L as HL to another O–H", "what_changes": "the ligand L", "here": "OiPr"}, {"series": "on hydroxylated α-Al₂O₃(0001), with 15.3 bridging OH per nm²: Ti(OiPr)₄ loses one OiPr after another, the first as it arrives from the gas", "what_changes": "the number of ligands already lost", "here": 2}], "method": {"slab": "The slab was cut from the bulk crystal, with 4 Al–O₃–Al layers, of which the lowest is held. Each outer Al was replaced by three H. Its back is bare and relaxed. The cell has r²SCAN+rVV10's own lattice constants. For this record DFT relaxed all but the 35 held atoms of the slab's 175 (Al₄₉TiC₆H₃₃O₈₆), in a periodic cell of 12.58 by 12.58 Å at 120° (1.37 nm²) that is 25 Å high. Any DFT that went into making the slab beforehand, as for its lattice constants, was done in our DFT code, another plane-wave PAW code.", "dft": "Plane-wave PAW DFT in VASP 6.6.1, with a cutoff of 500 eV, the Γ point alone, Gaussian smearing of 0.01 eV and a dipole correction. Each gas is one molecule in a box, at the same cutoff. The PAW datasets are VASP's Al, C_GW_new, H_GW, O_GW_new and Ti_sv_GW, whose projectors are applied in real space on slabs. Structures were converged on r²SCAN+rVV10's own forces, to 0.03 eV/Å unless a doubt says otherwise, by our optimiser, in which a learned potential only chooses the next point. Each energy is then a single point from a fresh start, with its total moment held at a whole number. Where a closed shell on a slab had orbitals that polarise easily, or a narrow gap, a start with opposed moments was tried too, and a triplet if that won, if the gap was narrow or, in r²SCAN+rVV10, if one atom had filled and empty levels close together. A molecule with a small gap was tried at other total moments. Other methods began from r²SCAN+rVV10's moments, and on a slab kept an open shell's total. The lowest state is given, and that search can miss a lower one. The values in HSE06-D3(BJ), rev-vdW-DF2 and RPBE are such single points on r²SCAN+rVV10's structures, and not those methods' own minima or saddles. RPBE has no dispersion term, so can put a state that dispersion binds, as it does a large adsorbed molecule, far too high. Short launches in RPBE start each run, seed its spins, and print the charges of r²SCAN+rVV10's orbitals, which they then hold still. Their energies and forces, of which VASP can warn, aren't used.", "search": "Paths were searched with the potential PET-MAD (PET-MAD-S 1.6, learned from r²SCAN without spin), with D3(BJ) added. From 18 choices of reacting atoms it relaxed 264 poses with the bonds half made, tried to climb from 34 of them to saddles, and drove the bonds from 20 other starts, and found 32 paths, repeats included. The choices were of these sorts: at an OH bonded to two Al and one Ti, with that group's own hydrogen; at an OH bonded to two Al, with that group's own hydrogen; at an OH bonded to two Al and one Ti, with the proton of a neighbour, an OH bonded to two Al; at an OH bonded to two Al, with the proton of a neighbour, an OH bonded to two Al. A second learned potential made 192 further searches for saddles. 5 of the lowest paths were then tried in DFT. The record gives one that runs downhill from the gas if there is one, and otherwise the lowest, preferring those without side reactions. Each saddle has a negative curvature in DFT, and was followed down on both sides. A lower path, or another reaction altogether, may exist.", "zero_point_terms": "They are harmonic, from the vibrations of 19 atoms at and around the reacting bonds, with all the others held. Each is for r²SCAN+rVV10's own states, and needn't suit a method whose value is between others. DFT's are from central differences of 0.03 Å, which soften the turning of an X–H, so that a free H₂'s or HF's reads up to about 200i cm⁻¹. "}, "known_errors": ["This sort of step missed our check against measurements. Against 4 measured apparent activation energies, of silanes with silica's OH and of water with Al–CH₃, with zero-point terms added, r²SCAN+rVV10 was off by 0.27 eV on average (31% of their mean size), and too low in 2. On the same structures the error was 0.26 eV (30%) in HSE06-D3(BJ), 0.28 eV (33%) in rev-vdW-DF2, 0.48 eV (56%) in RPBE. Of 5 differences over 0.3 eV between those cases, r²SCAN+rVV10 had the right sign in 3, and was off by 0.45 eV (55%) on average. One reference was measured in supercritical CO₂, and one is our slope through two measured rates. No barrier of a metal precursor, or on a nitride, was checked. As a rough test of energies, one molecule's ligand exchanges in r²SCAN+rVV10 released this share of a whole cycle's measured heat, which includes the film's condensation: 72% for Al₂O₃. These checks, and any counts of repeated searches, are from calculations in our DFT code, another code. On our DFT code's structures for 81 cases, VASP's barriers and energies differed from that code's by a mean 0.016 eV in r²SCAN+rVV10 (1.4% of their mean size), by 0.009 eV or less in HSE06-D3(BJ) and RPBE (under 1%), and by 0.031 eV in rev-vdW-DF2 (3%). In the 38 quickest of 64 cases that were repeated whole, r²SCAN+rVV10's values differed by a median 0.013 eV (1%). But three of those searches ended with another path or site, and had values up to fourfold, or 1.5 eV, apart.", "In 97 random steps of this kind, searched with one potential, a second search with twice the tries found a path more than 0.1 eV lower, or one with no barrier, in 16, where barriers averaged 0.9 eV. Three slower ones hadn't ended, and neither search can find a mechanism that wasn't among its routes.", "In our DFT code, a finer k-mesh moved barriers and reaction energies by under 0.01 eV on average (under 1%), and by 0.17 eV at most.", "Energies are electronic ones, extrapolated to no smearing, with no zero-point, thermal or entropy terms and no spin–orbit coupling. They hold for this slab and coverage, and the slab's size wasn't varied for this case."], "reacting_bonds": {"site_and_mechanism": "at an OH bonded to two Al and one Ti, with that group's own hydrogen", "bonds_to_form": ["H141–O157"], "bonds_to_break": ["O122–H141"], "bonds_free_to_break_or_stay": ["Ti153–O157"]}, "outcome": "One saddle was found on the path. The path's largest rise is from the path's start to the products apart.", "values": [{"quantity": "barrier", "definition": "The energy of the saddle less that of the path's start. In RPBE, another of the path's saddles or minima gives a larger value, which is the one given.", "eV": {"r²SCAN+rVV10": 0.37, "HSE06-D3(BJ)": 0.38, "rev-vdW-DF2": 0.33, "RPBE": 0.44}, "agreement": "The slab's 3 methods with dispersion span 0.05 eV, or 14% of r²SCAN+rVV10's value.", "zero_point_term_to_add_eV": {"r²SCAN+rVV10": -0.1}}, {"quantity": "reverse barrier", "definition": "The energy of the saddle less that of the path's end.", "eV": {"r²SCAN+rVV10": 0.12, "HSE06-D3(BJ)": 0.13, "rev-vdW-DF2": 0.11, "RPBE": 0.2}, "agreement": "The slab's 3 methods with dispersion span 0.02 eV, or 17% of r²SCAN+rVV10's value.", "zero_point_term_to_add_eV": {"r²SCAN+rVV10": -0.1}}, {"quantity": "largest rise", "definition": "Each method's own largest rise from one state to a later one, between the reactants and the products, among the states that it calculated. In r²SCAN+rVV10 it's from the path's start to the products apart.", "eV": {"r²SCAN+rVV10": 0.78, "HSE06-D3(BJ)": 0.67, "rev-vdW-DF2": 0.68, "RPBE": 0.44}, "agreement": "The slab's 3 methods with dispersion span 0.11 eV, or 14% of r²SCAN+rVV10's value.", "zero_point_term_to_add_eV": {"r²SCAN+rVV10": -0.04}}, {"quantity": "reaction energy", "definition": "The energy of the products apart less that of the surface before the step. It's negative where the step releases energy. The surface after was relaxed from this path's end, and may not be in its lowest form.", "eV": {"r²SCAN+rVV10": 0.75, "HSE06-D3(BJ)": 0.63, "rev-vdW-DF2": 0.66, "RPBE": -0.17}, "agreement": "The slab's 3 methods with dispersion agree on the sign, and span 0.12 eV, or 16% of r²SCAN+rVV10's value. RPBE, without dispersion, has the opposite sign to r²SCAN+rVV10.", "zero_point_term_to_add_eV": {"r²SCAN+rVV10": -0.04}}, {"quantity": "reaction energy before anything leaves", "definition": "The energy of the path's end less that of the surface before the step.", "eV": {"r²SCAN+rVV10": 0.21, "HSE06-D3(BJ)": 0.21, "rev-vdW-DF2": 0.2, "RPBE": 0.24}, "agreement": "The slab's 3 methods with dispersion agree on the sign, and span 0.01 eV, or 5% of r²SCAN+rVV10's value. RPBE, without dispersion, has the same sign as r²SCAN+rVV10.", "zero_point_term_to_add_eV": {"r²SCAN+rVV10": 0.0}}, {"quantity": "desorption energy of what leaves", "definition": "The energy of the products apart less that of the path's end. It includes the surface's relaxation afterwards, and no barrier to it was searched for.", "eV": {"r²SCAN+rVV10": 0.54, "HSE06-D3(BJ)": 0.42, "rev-vdW-DF2": 0.46, "RPBE": -0.41}, "agreement": "The slab's 3 methods with dispersion agree on the sign, and span 0.12 eV, or 22% of r²SCAN+rVV10's value. RPBE, without dispersion, has the opposite sign to r²SCAN+rVV10.", "zero_point_term_to_add_eV": {"r²SCAN+rVV10": -0.04}}], "rate_constants": {"about": "log₁₀ of rates in s⁻¹ over one saddle at one site, by harmonic transition-state theory. Each takes its method's energies, and r²SCAN+rVV10's quantum vibrations of the atoms that the zero-point terms cover, with those under 50 cm⁻¹ raised to that. The spread is that of the methods with dispersion. It isn't the whole error, since tunnelling, other paths, anharmonic motion and the other atoms' entropy are left out. None is given where a barrier is too low for the theory, or from a molecule that the method binds by under 3kT. They haven't been checked against measurements, and aren't rates of growth or etching.", "tables": [{"of": "From the path's start over the saddle. The products lie above this saddle, so the whole step can be far slower.", "rates": [{"celsius": 100, "log10_per_second": {"r²SCAN+rVV10": 9.2, "HSE06-D3(BJ)": 9.0, "rev-vdW-DF2": 9.6, "RPBE": 8.4}, "spread_in_decades": 0.6}, {"celsius": 200, "log10_per_second": {"r²SCAN+rVV10": 10.0, "HSE06-D3(BJ)": 9.8, "rev-vdW-DF2": 10.3, "RPBE": 9.3}, "spread_in_decades": 0.5}, {"celsius": 300, "log10_per_second": {"r²SCAN+rVV10": 10.5, "HSE06-D3(BJ)": 10.4, "rev-vdW-DF2": 10.7, "RPBE": 9.9}, "spread_in_decades": 0.3}, {"celsius": 400, "log10_per_second": {"r²SCAN+rVV10": 10.8, "HSE06-D3(BJ)": 10.7, "rev-vdW-DF2": 11.0, "RPBE": 10.4}, "spread_in_decades": 0.3}]}]}, "notes": ["A separate search over sites and conformers found no product of this equation alone that lies more than 0.05 eV below this path's.", "HSE06-D3(BJ)'s exact exchange is on VASP's coarser grid (PRECFOCK = Fast). "], "states": {"about": "All of these are r²SCAN+rVV10's, unless a key names another method. An atom's number is its place in the cell, and a bonded neighbour is any atom within about 1.3 times the sum of the covalent radii, which at a saddle can be a mere contact. Energies count from the surface before the step, with any arriving gas far away. An imaginary wavenumber is from DFT's curvature along a direction that the optimiser's model gave, so its size is roughly a lower limit. A slab's gap and edges are those of the whole thin slab at its k-points, surface states and underside included, so they aren't the material's own. Where a molecule has no bound empty level, its LUMO is a state of its box. The dipole is the whole cell's, and is positive where its positive end is on top. Bader's charges are from VASP's smooth valence density, in basins that critic2 found, and in tests lay up to 0.23 e from those of our DFT code (about 6% of Si's, and 10% of H's). ", "in_order": [{"state": "the surface before the step", "is": "a minimum", "energy_eV": 0.0, "lengths_Å": {"H141–O157": 2.26, "O122–H141": 0.97, "Ti153–O157": 1.88}, "bonded_neighbours_Å": {"O122": "H141 0.97, Al108 1.88, Al101 1.99, Ti153 2.22", "H141": "O122 0.97", "Ti153": "O133 1.80, O114 1.82, O168 1.87, O157 1.88, O122 2.22", "O157": "C155 1.41, Ti153 1.88"}, "bader_charges_e": {"O122": -1.44, "H141": 0.63, "Ti153": 2.27, "O157": -1.19}, "gap_eV": {"r²SCAN+rVV10": 4.22, "HSE06-D3(BJ)": 5.56}, "band_edges_from_the_vacuum_eV": {"r²SCAN+rVV10": {"highest_filled": -5.8, "lowest_empty": -1.58}, "HSE06-D3(BJ)": {"highest_filled": -6.58, "lowest_empty": -1.01}}, "dipole_e_Å": 0.67}, {"state": "the path's start", "is": "a minimum", "energy_eV": -0.03, "lengths_Å": {"H141–O157": 1.81, "O122–H141": 0.98, "Ti153–O157": 1.91}, "bonded_neighbours_Å": {"O122": "H141 0.98, Al108 1.85, Al101 1.98, Ti153 2.22", "H141": "O122 0.98", "Ti153": "O114 1.80, O133 1.82, O168 1.85, O157 1.91, O122 2.22", "O157": "C155 1.41, Ti153 1.91"}, "bader_charges_e": {"O122": -1.49, "H141": 0.67, "Ti153": 2.27, "O157": -1.2}, "gap_eV": {"r²SCAN+rVV10": 4.14, "HSE06-D3(BJ)": 5.57}, "dipole_e_Å": 0.72}, {"state": "the saddle", "is": "a saddle", "energy_eV": 0.33, "lengths_Å": {"H141–O157": 1.15, "O122–H141": 1.28, "Ti153–O157": 2.1}, "angles_deg": {"O122–H141–O157": 140, "Ti153–O157–H141": 75}, "imaginary_wavenumber_per_cm": 714, "bonded_neighbours_Å": {"O122": "Al108 1.83, Al101 1.94, Ti153 2.03", "H141": "O157 1.15, Ti153 2.13", "Ti153": "O114 1.79, O133 1.79, O168 1.85, O122 2.03, O157 2.10, H141 2.13", "O157": "H141 1.15, C155 1.43, Ti153 2.10"}, "bader_charges_e": {"O122": -1.47, "H141": 0.64, "Ti153": 2.27, "O157": -1.24}, "gap_eV": {"r²SCAN+rVV10": 4.12, "HSE06-D3(BJ)": 5.5}, "dipole_e_Å": 0.86}, {"state": "the path's end", "is": "a minimum", "energy_eV": 0.21, "lengths_Å": {"H141–O157": 0.98, "O122–H141": 1.81, "Ti153–O157": 2.31}, "bonded_neighbours_Å": {"O122": "Al108 1.82, Al101 1.93, Ti153 1.90", "H141": "O157 0.98", "Ti153": "O114 1.79, O133 1.80, O168 1.87, O122 1.90, O157 2.31", "O157": "H141 0.98, C155 1.45, Ti153 2.31"}, "bader_charges_e": {"O122": -1.45, "H141": 0.66, "Ti153": 2.27, "O157": -1.24}, "gap_eV": {"r²SCAN+rVV10": 4.28, "HSE06-D3(BJ)": 5.49}, "dipole_e_Å": 0.97}, {"state": "the surface after the step", "is": "a minimum", "bonded_neighbours_Å": {"O122": "Ti153 1.80, Al108 1.82, Al101 1.95", "Ti153": "O122 1.80, O114 1.80, O133 1.80, O168 1.83"}, "bader_charges_e": {"O122": -1.39, "Ti153": 2.24}, "gap_eV": {"r²SCAN+rVV10": 4.56, "HSE06-D3(BJ)": 5.75}, "band_edges_from_the_vacuum_eV": {"r²SCAN+rVV10": {"highest_filled": -5.73, "lowest_empty": -1.18}, "HSE06-D3(BJ)": {"highest_filled": -6.5, "lowest_empty": -0.75}}, "dipole_e_Å": 0.72}, {"state": "the leaving gas", "is": "a molecule of C₃H₈O", "lengths_Å": {"H141–O157": 0.96}, "bonded_neighbours_Å": {"H141": "O157 0.96", "O157": "H141 0.96, C155 1.43"}, "bader_charges_e": {"H141": 0.61, "O157": -1.18}, "homo_lumo_gap_eV": {"r²SCAN+rVV10": 6.25, "HSE06-D3(BJ)": 6.88}}]}, "structures": {"about": "Positions in Å of the reacting groups and the atoms that hold them, with the vacuum along +z. The slab is periodic in its plane, so two bonded atoms may be printed a cell apart. The minima and saddles are r²SCAN+rVV10's.", "the path's start": "Al101 0.92 9.86 11.35; Al108 -1.82 9.35 11.68; O114 1.54 6.70 12.61; O122 -0.28 8.86 12.58; O133 -1.29 6.22 12.64; H141 -0.25 9.29 13.46; Ti153 0.06 6.93 13.62; C154 -0.25 9.83 16.73; C155 0.18 8.45 16.26; C156 1.69 8.28 16.30; O157 -0.31 8.26 14.94; H158 0.07 10.01 17.76; H159 0.20 10.60 16.09; H160 -1.33 9.94 16.67; H161 -0.28 7.70 16.92; H162 2.16 8.99 15.61; H163 1.97 7.26 15.99; H164 2.08 8.46 17.30; O168 0.33 5.60 14.88", "the saddle": "Al101 0.90 9.85 11.39; Al108 -1.80 9.35 11.70; O114 1.53 6.71 12.59; O122 -0.27 8.88 12.60; O133 -1.29 6.23 12.61; H141 -0.46 9.12 13.84; Ti153 0.03 7.07 13.49; C154 -0.63 10.46 16.26; C155 -0.12 9.05 16.05; C156 1.40 8.96 16.04; O157 -0.66 8.55 14.82; H158 -0.29 10.87 17.21; H159 -0.28 11.11 15.45; H160 -1.73 10.48 16.24; H161 -0.52 8.40 16.84; H162 1.81 9.55 15.21; H163 1.72 7.93 15.92; H164 1.81 9.35 16.98; O168 0.25 5.94 14.94", "the path's end": "Al101 0.90 9.84 11.39; Al108 -1.79 9.35 11.70; O114 1.51 6.72 12.58; O122 -0.26 8.86 12.58; O133 -1.28 6.24 12.60; H141 -0.85 9.34 14.22; Ti153 0.01 7.19 13.43; C154 -1.02 10.58 16.37; C155 -0.47 9.18 16.18; C156 1.04 9.13 16.20; O157 -0.97 8.66 14.92; H158 -0.71 10.99 17.34; H159 -0.65 11.24 15.58; H160 -2.11 10.58 16.33; H161 -0.88 8.51 16.94; H162 1.46 9.72 15.38; H163 1.40 8.10 16.09; H164 1.42 9.53 17.15; O168 0.24 6.16 14.97"}, "run_times": ["search for the lowest product with the learned potential PET-MAD and D3(BJ), 3 runs (175 to 199 atoms): 770 to 1,314 s each on 16 vCPUs (AMD EPYC).", "first guesses at the step's saddles with the learned potential PET-MAD and D3(BJ), 3 runs (175 to 199 atoms): 973 to 1,348 s each on 16 vCPUs (AMD EPYC).", "relaxations with a learned potential, and not DFT, 3 runs (163 to 187 atoms): 18 to 82 s each on one shared H100.", "checks of the proposed structures with the learned potential PET-MAD and D3(BJ), 4 runs (175 to 199 atoms): 103 to 270 s each on 8 vCPUs (AMD EPYC).", "r²SCAN+rVV10 relaxation in VASP, with the learned potential PET-MAD choosing the steps, 20 runs (154 to 187 atoms): 424 to 1,249 s each on 32 vCPUs (AMD EPYC, Intel Xeon).", "r²SCAN+rVV10 single point in VASP, after a rough start in RPBE, 23 runs (154 to 187 atoms): 342 to 1,485 s each on 32 vCPUs (AMD EPYC, Intel Xeon).", "r²SCAN+rVV10 relaxation of a molecule in VASP, with the learned potential PET-MAD choosing the steps, 4 runs (12 to 45 atoms): 153 to 8,693 s each on 8 vCPUs (AMD EPYC).", "r²SCAN+rVV10 single point of a molecule in VASP, after a rough start in RPBE, 3 runs (12 to 45 atoms): 143 to 756 s each on 8 vCPUs (AMD EPYC, Intel Xeon).", "relaxations with the learned potential PET-MAD and D3(BJ), 3 runs (163 to 187 atoms): 66 to 507 s each on 16 vCPUs (AMD EPYC).", "search for the step's paths with the learned potential PET-MAD and D3(BJ) (175 atoms): 5,272 s on 16 vCPUs (Intel Xeon).", "searches for saddles and their ends with a learned potential, and not DFT, 3 runs (175 atoms): 35 to 293 s each on one shared H100.", "turning groups about their bonds, with no energies: 6 s on 4 vCPUs (AMD EPYC).", "r²SCAN+rVV10 search for saddles and their ends in VASP, with the learned potential PET-MAD choosing the steps (175 atoms): 5,844 s on 32 vCPUs (Intel Xeon).", "rev-vdW-DF2 single point of a molecule in VASP, after a rough start in RPBE (12 atoms): 83 s on 8 vCPUs (AMD EPYC).", "RPBE single point of a molecule in VASP, after a rough start in RPBE (12 atoms): 37 s on 8 vCPUs (AMD EPYC).", "HSE06-D3(BJ) single point of a molecule in VASP, after a rough start in RPBE (12 atoms): 55 s on 8 vCPUs (AMD EPYC).", "rev-vdW-DF2 single point in VASP, after a rough start in RPBE, 5 runs (163 to 175 atoms): 802 to 1,158 s each on 16 vCPUs (AMD EPYC, Intel Xeon).", "RPBE single point in VASP, after a rough start in RPBE, 5 runs (163 to 175 atoms): 602 to 1,061 s each on 16 vCPUs (AMD EPYC, Intel Xeon).", "HSE06-D3(BJ) single point in VASP, after a rough start in RPBE, 5 runs (163 to 175 atoms): 996 to 4,903 s each on 32 vCPUs (AMD EPYC, Intel Xeon).", "r²SCAN+rVV10 force constants by finite differences in VASP, 5 runs (163 to 175 atoms): 4,890 to 16,499 s each on 32 vCPUs (AMD EPYC, Intel Xeon).", "r²SCAN+rVV10 force constants by finite differences in VASP (12 atoms): 1,849 s on 8 vCPUs (AMD EPYC)."]}